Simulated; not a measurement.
{"step": "CH3* → CH2* + H*", "face": "CsCl-type RuSi(110)", "about": "Part of a network of reactions for the thermal atomic layer deposition of RuSi on itself. The slab was cut from the crystal at rev-vdW-DF2's lattice (a = 2.931 Å), and is 6.3 Å thick, with its lowest 50% of atoms held and Ru and Si outermost. In rev-vdW-DF2 it had the lowest surface energy of 8 endings of 5 low-index faces that aren't polar, each in its smallest cell, at chemical potentials midway between those of the film's equilibria with its two neighbouring solids. In rev-vdW-DF2's tests of this slab with Cl, CO and an adatom, a finer k-mesh than the energies' moved an energy of adsorption by up to 0.03 eV (1.5%), a wider cell (where the site was the same) by 0.02 eV (1.1%), and more held layers by 0.04 eV (2.2%), where the percentages are of those energies' mean size. The film is taken to be this form of the crystal, though it may grow in another, or be amorphous.", "method": "Plane-wave PAW DFT in our DFT code. rev-vdW-DF2 made the structures and vibrations, from starts that learned potentials proposed, and r²SCAN+rVV10, optB88-vdW and RPBE are single points on those structures. optB88-vdW is close kin to rev-vdW-DF2, so their agreement shows little, and RPBE has no dispersion, so it binds large fragments too weakly. A star marks what is adsorbed. Each fragment is alone in its cell on a clean face, where a film that grows is crowded and rough. Energies are electronic, with no zero-point energy unless they say so. The slab is Ru32Si32, with its lowest 32 atoms held, in a cell of 0.97 nm² by 22.5 Å, with a dipole correction. Its k-mesh is 2×2 shifted for structures and 3×3 for energies, which are extrapolated from a Gaussian smearing of 0.2 eV. Each energy had a search for lower electronic states. rev-vdW-DF2's also tested for a magnet, and the other methods have spin only where it found one. Wavenumbers are with the slab held still, so by the reduced mass the stretch of a bond to one of its atoms is too low, by up to about half where that atom is much the lighter. Reactants and products are each at their lowest found, and apart, from runs that aren't among those timed here. Atoms count as bonded within 1.22 times the sum of their covalent radii plus 0.1 Å, and hollows of different stacking aren't told apart.", "search": "The learned potential PET-MAD began 18 scans and 40 guesses with the bonds half made, and refined the lowest, which it also tried at 24 other places. Another learned potential climbed from 32 copies of the lowest tops. DFT tried 1 of the lowest paths, and a lower one may exist. Moves between sites and conformers are taken to be faster than the step. One calculator jumped between all these structures, which is the likely cause of any warning on its trajectory's energy.", "known_errors": ["Against 15 barriers of small molecules on Ru, Rh, Ir and NiAl, derived from measurements (three are those of functionals that match molecular beams, one of them RPBE), the mean absolute error was 0.41 eV (46% of the mean size) in rev-vdW-DF2, 0.50 (55%) in r²SCAN+rVV10, 0.35 (39%) in optB88-vdW and 0.16 (18%) in RPBE. On average rev-vdW-DF2 put the 7 from the gas 0.56 eV (77%) too low, the 5 splittings on the surface 0.29 eV (31%) too low and the 3 recombinations 0.28 eV (22%) too high. In rev-vdW-DF2, 29 differences between them of over 0.2 eV (0.87 on average) were 58% off, and 86% had the right sign. So rev-vdW-DF2 missed our pass mark (0.2 eV and 25%, with differences under 50% off and 85% right in sign). RPBE met it. Trends between faces are barely tested. No measured case had a halogen, a precursor or a large ligand, or was on Mo or a silicide.", "A random 162 steps were searched again on PET-MAD alone, about three times as hard and from another seed. In rev-vdW-DF2 its top was over 0.1 eV lower (about 14% of a typical barrier) in 24, and that much higher in 11. Only 10 of the lower ones were converged saddles that lead to the products, and those were at most 0.5 eV lower.", "As a test of the program alone, VASP made r²SCAN+rVV10 single points on the same structures for 1099 steps of smaller fragments without spin. Its barriers differed from our DFT code's by a mean 0.004 eV (0.6% of their mean size), and by at most 0.03."], "outcome": "The top is a saddle that was converged on DFT's forces, with a negative curvature along its mode. DFT relaxations from its two sides gave the structures before and after it. Those could stop at 0.05 eV/Å, so either may be a shelf and no true minimum.", "top_above_the_reactants_eV": {"rev-vdW-DF2": 0.7, "r²SCAN+rVV10": 0.63, "optB88-vdW": 0.82, "RPBE": 0.94, "range": "0.31 eV, 40% of their mean size (0.19 eV without RPBE)"}, "reaction_energy_eV": {"rev-vdW-DF2": 0.42, "r²SCAN+rVV10": 0.35, "optB88-vdW": 0.51, "RPBE": 0.71, "range": "0.36 eV, 72% of their mean size (0.16 eV without RPBE)", "signs": "agree"}, "rates": {"about": "By transition-state theory, at kT/h over the highest in free energy of the top and the two sides, with no tunnelling, diffusion or count of equivalent paths. Where two fragments meet, a constant is per site, and is to be multiplied by both coverages. The adsorbate's atoms vibrate harmonically on a rigid slab, with imaginary modes and those under 50 cm⁻¹ raised to that, which understates the entropy of what is loosely bound.", "°C": [200, 300, 400], "forward": {"rev-vdW-DF2_zero_point_change_to_the_top_eV": -0.14, "rev-vdW-DF2_prefactor_over_the_top_at_300_°C_per_s": "4.1e+11", "log10_rate_constant_per_s": {"rev-vdW-DF2": [5.7, 6.7, 7.5], "r²SCAN+rVV10": [6.4, 7.3, 8.0], "optB88-vdW": [4.4, 5.6, 6.5], "RPBE": [3.1, 4.6, 5.6], "range": [3.3, 2.7, 2.4], "range_without_RPBE": [2.0, 1.7, 1.5]}}, "backward": {"rev-vdW-DF2_zero_point_change_to_the_top_eV": 0.02, "rev-vdW-DF2_prefactor_over_the_top_at_300_°C_per_s": "4.8e+12", "log10_rate_constant_per_s": {"rev-vdW-DF2": [9.5, 10.1, 10.5], "r²SCAN+rVV10": [9.5, 10.0, 10.4], "optB88-vdW": [9.2, 9.8, 10.2], "RPBE": [10.0, 10.4, 10.8], "range": [0.8, 0.6, 0.6], "range_without_RPBE": [0.3, 0.3, 0.3]}}}, "in_rev-vdW-DF2": {"apart": {"CH3*": "C to 1 Ru", "CH2*": "C to 2 Ru and 1 Si; H to 1 Ru", "H*": "H to 1 Ru"}, "along_the_path": {"before": {"eV_against_the_top_on_the_structures_mesh": -0.45, "parting_C1–H2_Å": 1.13, "bonded": "C to 1 Ru and 1 Si"}, "top": {"eV_against_the_top_on_the_structures_mesh": 0.0, "parting_C1–H2_Å": 1.61, "bonded": "C to 2 Ru and 1 Si; H to 1 Ru (×2)"}, "after": {"eV_against_the_top_on_the_structures_mesh": -0.26, "parting_C1–H2_Å": 2.41, "bonded": "C to 2 Ru and 1 Si; H to 1 Ru (×2)"}}, "at_the_top": {"bonds_to_the_slab_Å": {"C1–Si(s)": [1.89], "C1–Ru(s)": [2.21, 2.43], "H2–Ru(s)": [1.65], "H3–Ru(s)": [2.01]}, "own_bonds_Å": {"C1–H3": 1.15, "C1–H4": 1.1}, "bader_charge_e": -0.84, "bader_charges_e": {"C1": -0.9, "H2": -0.03, "H3": 0.01, "H4": 0.08}, "work_function_eV": {"clean": 5.14, "with_it": 4.76}, "d_band_centre_of_the_bonded_atoms_when_clean_eV": -1.33, "largest_move_of_a_slab_atom_Å": 0.21, "wavenumbers_cm-1": "804i 232 399 444 550 675 803 958 1428 1881 2463 2974", "structure_Å": "C1 0.00 0.00 1.36; H2 -0.17 1.59 1.60; H3 -1.03 -0.36 1.71; H4 0.57 -0.03 2.31; Si(s) 0.98 -0.90 0.02; Ru(s) -0.14 1.69 -0.05; Ru(s) -1.80 -0.66 -0.13"}}, "run_times": ["a search for a fragment's poses with the learned potential PET-MAD (68 atoms): 98 s on 16 vCPUs (AMD EPYC).", "a search for a step's saddles with the learned potential PET-MAD (68 atoms): 720 s on 16 vCPUs (AMD EPYC).", "rev-vdW-DF2 search for a saddle and its ends in our DFT code, with the learned potential PET-MAD choosing the steps (68 atoms): 248 s on 16 vCPUs (AMD EPYC).", "rev-vdW-DF2 relaxation of a slab in our DFT code (64 atoms): 22 s on 16 vCPUs (AMD EPYC).", "rev-vdW-DF2 single point on a slab in our DFT code, with a search for lower electronic states, 3 runs (64 to 68 atoms): 13 to 200 s each on 16 vCPUs (AMD EPYC).", "r²SCAN+rVV10 single point on a slab in our DFT code, with a search for lower electronic states, 2 runs (64 to 68 atoms): 57 to 108 s each on 16 vCPUs (AMD EPYC).", "optB88-vdW single point on a slab in our DFT code, with a search for lower electronic states, 2 runs (64 to 68 atoms): 25 to 41 s each on 16 vCPUs (AMD EPYC).", "RPBE single point on a slab in our DFT code, with a search for lower electronic states, 2 runs (64 to 68 atoms): 15 to 37 s each on 16 vCPUs (AMD EPYC).", "searches for saddles and their ends with a learned potential, and not DFT (68 atoms): 14 s on one shared H100.", "rev-vdW-DF2 force constants of an adsorbate by finite differences in our DFT code (68 atoms): 285 s on 16 vCPUs (AMD EPYC)."]}